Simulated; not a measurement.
{"formula": "KPb2Br5", "space_group": "I4/mcm", "property": "large polarons", "method": {"name": "r²SCAN+rVV10, by Fröhlich's model and Feynman's solution of it, from the band masses, the Born charges and the vibrations at Γ, with the response to a field in r²SCAN", "program": "dft", "known_error": "In our tests on six simple semiconductors and halides, the electrons' coupling lay within 20% of the value that follows from measurements in five (listed by Devreese, arXiv:cond-mat/0004497) and was half of it in CuCl (whose measured phonon we took from memory), and holes, edges of d or f bands and compounds of Pb, Bi or Po weren't tested."}, "notes": ["Spin–orbit coupling is left out. Where an edge is made of the levels of Pb or Br, other than s levels, it can change that carrier's mass severalfold, and the other values change with the mass.", "Masses are in electron masses, at the polar phonons' energy from each band edge, and α is the Fröhlich coupling. The model leaves out short-range forces, which can trap a carrier whatever its α.", "Here k is in the reciprocal vectors of the cell that is given.", "The remaining notes are on the crystal's structure and ground state.", "Without spin–orbit coupling, the gap in r²SCAN+rVV10 of a halide of Tl or Pb is typically about 10% too narrow.", "With spin–orbit coupling a gap in r²SCAN+rVV10 is usually too narrow, so it needn't be nearer the real one than the gap without."], "structure": {"cell": {"a": 8.353, "c": 14.127}, "sites": [["K", "4a", 0, 0, 0.25], ["Pb", "8h", 0.1622, 0.6622, 0], ["Br", "4c", 0, 0, 0], ["Br", "16l", 0.156, 0.656, 0.3596]], "relaxed_in": "r²SCAN+rVV10", "starting_structure": "a calculated one from the Materials Cloud three-dimensional crystals database, as copied in the data set Massive Atomic Diversity"}, "values": {"electron_frohlich_coupling": 4.09, "electron_polaron_binding_meV": 68, "electron_polaron_mass_m_e": 1.9, "hole_frohlich_coupling": null, "hole_polaron_binding_meV": null, "hole_polaron_mass_m_e": null, "mean_longitudinal_polar_phonon_meV": 16}, "ground_state": {"method": "r²SCAN+rVV10", "program": "dft", "energy_above_hull_meV_per_atom": 0, "magnetic_order": "none"}, "notes_on_the_results": {"notes": ["ε∞ is 4.62 and ε₀ is 28.5, and 1/ε∞ − 1/ε₀, as a mean over directions, is 0.177. The longitudinal polar modes that screen most lie between 9 and 19 meV.", "Electrons, at the zone-boundary point k = (0, 0, 1): the conductivity mass is 0.48, and α uses ⟨√m⟩² = 0.61. Summed over the polar modes, α is 4.09, and with a mean phonon of 16 meV the length √(ħ/2mω) is 19.9 Å. The polaron is bound by 67.8 meV, and its mass is 1.9. With the band's anisotropy, the coupling adds to the polaron's mass, to first order, as α = 5.33 would in a round band. By direction and band, the masses run from about 0.32 to 6.3 or more, so one mass stands for them only roughly.", "Holes, at a point near k = (0.57, 0, 0.01): the conductivity mass is 1.5, and α uses ⟨√m⟩² = 1.4. Summed over the polar modes, α is 6.23, and with a mean phonon of 16 meV the length √(ħ/2mω) is 13.1 Å. The polaron is bound by 111 meV, and its mass is 14. With the band's anisotropy, the coupling adds to the polaron's mass, to first order, as α = 6.98 would in a round band. By direction and band, the masses run from about 0.68 to 2.4 or more, so one mass stands for them only roughly. The polaron's binding and mass are unsure, since so strongly coupled a carrier may well trap itself and hop, which a large polaron's model doesn't describe. None of these numbers for the holes counts as a value, since in r²SCAN+rVV10 another valley, or a flat stretch of the band, lies within 0.05 eV of their edge, and the model leaves that out.", "Each band within 0.12 eV of an edge is calculated out to 0.4 Å⁻¹ from it, and interpolated smoothly between the calculated directions. The conductivity mass is from the carriers' mean squared speed in those bands, by Boltzmann's weights. Their kT is set to two fifths of the phonons' energy, so that a parabolic band's current would be carried at that energy.", "For the coupling and the range of masses, a band is taken as a parabola in each direction, which understates α and the polaron's mass where it flattens further out. Where it doesn't reach the phonons' energy, the parabola is fitted where it comes nearest to that, and is rough. In the coupling, a split-off band counts by its Boltzmann factor at 300 K, or is left out if it's over 0.04 eV away and flat in some direction. A polaron's mass is the conductivity mass times the factor that Feynman's whole solution gives for the ellipsoid that best fits its band."]}, "run_times": {"this_property": ["r²SCAN+rVV10 finite-difference Γ-point phonons with their ground state (16 atoms, 3×3×3 k-mesh): 45 s on 16 vCPUs (AMD EPYC).", "r²SCAN DFPT permittivity and Born charges with their ground state (16 atoms, 3×3×3 k-mesh, further k-points of its own for the field's response): 9 s on 16 vCPUs (AMD EPYC).", "r²SCAN+rVV10 single point with band energies, 2 runs (16 atoms, 3×3×3 k-mesh): 9 s (bands at 49 k-points) and 17 s (bands at 196 k-points) on 16 vCPUs (AMD EPYC).", "r²SCAN+rVV10 single point with band energies (16 atoms, 3×3×3 k-mesh, bands at 1 k-point): 11 s on 4 vCPUs (AMD EPYC).", "r²SCAN+rVV10 single point with band energies (16 atoms, 3×3×3 k-mesh, bands at 169 k-points): 1.9 min on 4 vCPUs (Intel Xeon).", "Together these used 30 vCPU-minutes."]}}